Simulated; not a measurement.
{"formula": "Ni2Pt3Ga3", "space_group": "P6_3/mcm", "property": "orbital make-up of the electronic states", "method": {"name": "r²SCAN, with Löwdin's projections of the states", "program": "our DFT code", "known_error": "In our tests on 61 crystals, our DFT code and VASP agreed within 0.05 eV on a centre and 1 point on a share nine times in ten, but another choice of orbitals often changes a share by 10 to 60% of itself, and typically moves a centre by 0.1 eV, or by 0.3 for an early metal's d and 0.7 for a metal's p."}, "notes": ["Our DFT code projects the states on free atoms' orbitals, made orthogonal by Löwdin's method, and our own script averages over energy, so counts and shares are approximate.", "A shell's centre is the mean energy of the middle 80% of its filled states, over all its element's atoms, and its marks are the means around their 10% and 90% points. Its count includes its share of the bonds, so a formally empty shell has one too.", "Energies are from the Fermi level, and states are counted down to −12 eV, or −17 for Ga 4s and Ga 4p. A shell may have gaps between its marks, so its centre is a mean and needn't be a level. Weight in a distant band can pull a mark far out, and the centre too.", "Densities of states are of both spins, and are converged to about 5%, except beside narrow peaks and in dips. Those at the Fermi level are averaged over about 0.1 eV, so beside a steep edge they take in its tail.", "The rest of the states lies in shells that aren't named, such as most elements' outer s, or in no orbital, as between the atoms. Most metals' empty p shells aren't projected on, so their neighbours' counts and shares take in part of that weight.", "These states are calculated without spin–orbit coupling, which would split Pt 5d."], "structure": {"cell": {"a": 7.123, "c": 4.959}, "sites": [["Ni", "4d", "1/3", "2/3", 0], ["Pt", "6g", 0.2436, 0, 0.25], ["Ga", "6g", 0.5962, 0, 0.25]], "relaxed_in": "r²SCAN", "starting_structure": "a calculated one from the Alexandria database"}, "values": {"filled_shells": {"Ni 3d": {"electrons_per_atom": 8.9, "centre_eV": -1.73, "lower_mark_eV": -3.6, "upper_mark_eV": -0.7}, "Pt 5d": {"electrons_per_atom": 9.0, "centre_eV": -3.43, "lower_mark_eV": -5.7, "upper_mark_eV": -1.1}, "Ga 4s": {"electrons_per_atom": 1.1, "centre_eV": -7.76, "lower_mark_eV": -10.4, "upper_mark_eV": -2.7}, "Ga 4p": {"electrons_per_atom": 2.3, "centre_eV": -4.65, "lower_mark_eV": -8.6, "upper_mark_eV": -1.3}}, "states_at_the_fermi_level_per_eV_per_atom": 0.38, "mean_states_per_eV_per_atom_in_ranges_from_the_fermi_level": {"−1.5 to 0 eV": 1.17, "−0.3 to 0 eV": 0.5, "0 to 0.3 eV": 0.36, "0 to 1.5 eV": 0.28}, "shares_at_the_fermi_level_percent": {"Pt 5d": 35, "Ni 3d": 31, "Ga 4p": 22, "Ga 4s": 5, "the rest": 8}, "states_at_the_fermi_level_per_eV_per_atom_of_its_element": {"Ni 3d": 0.47, "Pt 5d": 0.36, "Ga 4s": 0.055, "Ga 4p": 0.22}}, "ground_state": {"method": "r²SCAN", "program": "our DFT code", "energy_above_hull_meV_per_atom": 100, "magnetic_order": "none"}, "notes_on_the_results": {"notes": ["Within 1.5 eV of the Fermi level the density of states, per eV and atom and averaged over about 0.1 eV, is highest (2.05) at −1.35 eV. It stays above half of that from −1.93 to −0.68 eV, which reaches beyond those 1.5 eV. Within 1.5 eV of the Fermi level it is lowest (0.23) at +0.55 eV."]}, "run_times": {"this_property": ["Our DFT code, r²SCAN single point with density of states (16 atoms, 252 k-points, 1,573-point k-mesh for the density of states): 47 s on 16 vCPUs (Intel Xeon)."]}}